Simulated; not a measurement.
{"formula": "MgZr6N", "space_group": "P-1", "property": "surface energy and work function", "of": {"face": "(-1 1 2)", "termination": "3 Zr, with MgN at 0.14 Å beneath it as cut"}, "method": {"name": "r²SCAN on a slab", "program": "dft", "known_error": "In our r²SCAN tests, work functions were 0.2 eV too low on average and up to 0.7 (37 faces of 16 crystals), and five elements' mean surface energies within 21% of measurement; compounds' are untested."}, "notes": ["The surface stress is rough: in our test on one face of a metal, it went from 0.8 to 1.9 N/m with the mesh and the thickness.", "The cut breaks 26.4 Zr–Zr (2.92 to 3.69 Å), 8.8 Mg–Zr (3.07 to 3.61 Å) and 2.9 Zr–N (2.29 Å) bonds per nm², for the two new faces together.", "The slab is bare and stoichiometric. A learned potential (PET-OMat) chose its cut and starting positions, from which r²SCAN relaxed it. A reconstruction may have been missed, and no other thickness was tried."], "values": {"surface_energy_J_per_m2": 1.52, "work_function_eV": 3.51, "tensile_surface_stress_averaged_over_directions_N_per_m": 1.6, "outer_atoms_move_out_from_slab_middle_A": {"Zr": {"least": -0.64, "greatest": 0.24}}}, "structure": {"cell": {"a": 5.274, "b": 5.858, "c": 5.943, "alpha": 98.65, "beta": 112.75, "gamma": 89.47}, "sites": [["Mg", "1a", 0, 0, 0], ["Zr", "2i", 0.0873, 0.602, 0.2751], ["Zr", "2i", 0.3179, 0.1789, 0.5517], ["Zr", "2i", 0.4467, 0.6988, 0.8391], ["N", "1h", 0.5, 0.5, 0.5]], "relaxed_in": "r²SCAN", "starting_structure": "a calculated one from the Alexandria database", "slab": {"atoms": 40, "thickness_A": 12.3, "surface_cell": {"a": 7.92, "b": 9.12, "gamma": 109.3}}}, "ground_state": {"method": "r²SCAN", "program": "dft", "energy_above_hull_meV_per_atom": 98, "magnetic_order": "none"}, "run_times": {"this_property": ["The learned potential PET-OMat, first guess at the structure, which DFT may not use (8 atoms): 14 s on 4 vCPUs (AMD EPYC).", "The learned potential PET-OMat, screening and relaxations of candidate slabs, 4 runs (at most 112 atoms): from 47 s (1 face) to 5.5 min (19 faces) on 16 vCPUs, summing to 9.1 min.", "r²SCAN relaxation in a fixed cell, 3 runs (cell with vacuum): from 53 s (40 atoms, 20 k-points, 6 steps) to 2.0 min (40 atoms, 24 k-points, 7 steps) on 16 vCPUs (AMD EPYC), summing to 4.5 min.", "r²SCAN single point, 3 runs (cell with vacuum): from 62 s (40 atoms, 54 k-points) to 66 s (40 atoms, 42 k-points) on 16 vCPUs (AMD EPYC), summing to 3.2 min.", "r²SCAN single point (8 atoms, 1,404 k-points): 64 s on 4 vCPUs (AMD EPYC).", "r²SCAN single point, 2 runs (8 atoms): 4 s (1,134 k-points) and 4 s (1,254 k-points) on one H100 GPU.", "Together these used 4.6 vCPU-hours and 7 s of an H100.", "These runs were for 3 cuts of its faces together."]}}